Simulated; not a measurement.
{"formula": "SnO2", "space_group": "P4_2/mnm", "property": "doping limits", "method": {"name": "r²SCAN supercells of the charged native defects, at one k-point, corrected for their size, and set against HSE06's band edges", "program": "VASP 6.6.1, with our DFT code for the band edges and the permittivity, and pydefect 0.10.1 for the correction", "known_error": "Where two crystals' limits differed by 0.75 eV or more, the one with the lower value had reached the higher measured carrier density in 26 of 26 p-type pairs, mostly against three oxides, and 36 of 47 n-type ones, and in wide gaps the limits can be too hopeful by 0.7 eV or more."}, "notes": ["The limits are from vacancies of Sn and O; interstitial Sn and O; the antisites O on Sn and Sn on O. Net charges are in brackets, with any spin. With its electrons paired, each is taken at its usual charges, or, if it has none, at growing charges of both signs, up to one that is too great for it, and beyond 4 only as far as its ions' full charges lead. Unpaired electrons are tried where one of those states has a level for them. A listed state needn't be the defect's stable one anywhere in the gap, and at a high charge may include carriers that the host traps beside it. The supercell has 72 atoms, and its images lie 9.5 Å apart. There, at one mean-value k-point, away from Γ, VASP relaxed 40 defect structures with PBEsol, and then, with r²SCAN, each defect's best at each charge that it held. A relaxation stops, often at its first step in the second functional, once it is predicted to gain under 4 meV more in the first or 8 meV in the second, and that gain is counted. One that runs out of steps may have up to 50 meV left. The size correction (after Kumagai and Oba) uses a static permittivity of 9.6 to 11.9 by axis.", "A limit is the Fermi level at which the first of these native defects costs nothing, and says nothing of whether a dopant dissolves or is shallow.", "The remaining notes are on the crystal's structure and ground state.", "The gap of an oxide of Zn, Cd, In or tetravalent Sn in r²SCAN is often half the real one."], "caution": "Some of these results are doubtful; see the notes after them.", "values": {"host_band_gap_eV": 2.84, "p_type_limit_above_valence_band_eV": 0.57, "n_type_limit_below_conduction_band_eV": -2.45, "growth_for_these_limits": "the best for each doping"}, "structure": {"cell": {"a": 4.76, "c": 3.201}, "sites": [["Sn", "2a", 0, 0, 0], ["O", "4f", 0.3059, 0.3059, 0]], "relaxed_in": "r²SCAN", "starting_structure": "a calculated one from the Materials Project"}, "ground_state": {"method": "r²SCAN", "program": "our DFT code", "energy_above_hull_meV_per_atom": 0, "magnetic_order": "none"}, "notes_on_the_results": {"notes": ["Aligned by the mean electrostatic potential, HSE06's valence-band top lies 0.90 eV below r²SCAN's, and its conduction-band bottom 0.15 eV above r²SCAN's, whose gap is 1.80 eV with the supercell's settings. These values leave out spin–orbit coupling, which hardly changes the ground state's gap. The chemical potentials are bounded by the crystal's competing phases, calculated in our DFT code with r²SCAN at 0 K, and by O₂ at 1000 K and 1 bar, with free energies from CODATA and the NIST-JANAF tables. Any lower form of its own formula is ignored.", "p-type limit: 0.57 eV, counted from the valence-band top into the gap. With the Fermi level there, the O vacancy (2+) costs nothing. This is in the growth that favours p-type doping most, with chemical potentials, counted from the elements at 0 K, of −3.41 eV for Sn and −1.10 eV for O, in equilibrium with O₂ gas at 1000 K and 1 bar.", "In that growth, with the Fermi level at the valence-band top, the formation energies, in the order in which the donors would pin it, are −1.13 eV for the O vacancy (2+), −1.43 eV for interstitial Sn (4+), 0.31 eV for Sn on O (4+), 0.46 eV for Sn on O (5+, spin 1/2), 0.82 eV for Sn on O (6+), 1.05 eV for interstitial Sn (3+, spin 1/2), 2.33 eV for Sn on O (3+, spin 1/2), 1.07 eV for the O vacancy (+, spin 1/2), 3.78 eV for interstitial Sn (2+), 4.69 eV for Sn on O (2+) and 9.08 eV for O on Sn (+, spin 1/2). Where a defect costs more at a greater charge, by these energies it never takes that charge with the Fermi level in the gap. Around the O vacancy (2+), its 3 nearest Sn (at first 2.06 Å away) move about 0.2 Å outwards.", "n-type limit: −2.45 eV, counted from the conduction-band bottom into the gap, and so inside the band. Only with the Fermi level there would the Sn vacancy (4−) cost nothing. This is in the growth that favours n-type doping most, with chemical potentials, counted from the elements at 0 K, of 0.00 eV for Sn and −2.80 eV for O, in equilibrium with elemental Sn.", "In that growth, with the Fermi level at the conduction-band bottom, the formation energies, in the order in which the acceptors would pin it, are 9.80 eV for the Sn vacancy (4−), 6.22 eV for interstitial O (2−), 10.12 eV for the Sn vacancy (3−, spin 1/2), 14.75 eV for O on Sn (4−), 13.91 eV for O on Sn (3−, spin 1/2), 5.83 eV for interstitial O (−, spin 1/2), 13.48 eV for O on Sn (2−) and 14.06 eV for O on Sn (−, spin 1/2). Where a defect costs more at a greater charge, by these energies it never takes that charge with the Fermi level in the gap. Around the Sn vacancy (4−), its 6 nearest O (at first 2.06 Å away) move about 0.15 Å outwards.", "HSE06 often falls short in a gap this wide. DD-RSH-CAM, a hybrid whose exact exchange follows the crystal's screening in r²SCAN, puts the band edges 4.1 eV apart, by our DFT code and without spin–orbit coupling. In oxides that is often 0.5 eV or more too wide. With its edges in place of HSE06's, the same defects would give a p-type limit of 1.63 eV and an n-type limit of −2.22 eV. In our tests on four oxides and nitrides, published n-type limits lay within about 0.2 eV of DD-RSH-CAM's, and three p-type ones between the two hybrids'.", "O on Sn (2+) is left out, since it doesn't hold that charge here, and takes electrons from the valence band or from distant atoms. O on Sn (6−), O on Sn (5−), Sn on O (2−) and Sn on O (−) are left out, since each doesn't hold that charge here, and gives electrons to the conduction band or to distant atoms. Whether a defect holds a charge was tested only in PBEsol or r²SCAN, so a state that is left out might be held with the Fermi level between r²SCAN's band edge and HSE06's. Both limits lie beyond r²SCAN's own band edges, so such a state could pin the Fermi level sooner. A hole or an electron in a wide orbital that is made of a band's own states is taken to move with that band's edge from r²SCAN to HSE06. The formation energies above include that change, which is 0.29 eV for interstitial Sn (2+) and 0.15 eV for interstitial Sn (3+, spin 1/2). Far inside a band, a charge state that wasn't calculated can form first. So may one that the defect doesn't hold at the band's edge. Such a limit can therefore be too hopeful, by up to about 1 eV.", "The remaining notes are on the crystal's structure and ground state.", "The crystal's relaxation began in space group Pnnm with 6 atoms in the primitive cell, and ended within 0.03 Å of the higher symmetry of space group P4_2/mnm."]}, "run_times": {"this_property": ["Our DFT code, r²SCAN single point (6 atoms, 175 k-points): 5 s on 4 vCPUs (AMD EPYC).", "Our DFT code, HSE06 single point (6 atoms, 175 k-points): 10 s on 16 vCPUs (AMD EPYC).", "Our DFT code, r²SCAN single point with band energies (6 atoms, 250 k-points, bands at 4 k-points): 5 s on 4 vCPUs (AMD EPYC).", "Our DFT code, r²SCAN DFPT Γ-point phonons, permittivity and Born charges with their ground state (6 atoms, 192 k-points, further k-points of its own for the field's response): 42 s on 4 vCPUs (AMD EPYC).", "pydefect, finite-size charge corrections, 60 runs: 2 to 3 s each on 4 vCPUs, summing to 2.1 min.", "Our DFT code, r²SCAN DFPT permittivity and Born charges with their ground state (6 atoms, 192 k-points, further k-points of its own for the field's response): 25 s on 4 vCPUs (AMD EPYC).", "Our DFT code, RPA@r²SCAN dielectric matrix at one q-point with its ground state (6 atoms, 8 k-points, 651 empty bands, 150 eV screening cutoff): 7 s on 4 vCPUs (AMD EPYC).", "Our DFT code, DD-RSH-CAM single point (6 atoms, 175 k-points): 11 s on 16 vCPUs (AMD EPYC).", "Its runs, timed or not, include those on the perfect crystal, and any on an element, but not those behind its hull of competing phases."]}}